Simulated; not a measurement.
{"formula": "BaZnPF", "space_group": "P4/nmm", "property": "point defect", "of": {"defect": "F vacancy"}, "method": {"name": "DD-RSH-CAM supercell at one k-point, with the atoms held where r²SCAN left them after a search in PBEsol, and corrected for its size", "program": "VASP 6.6.1, with our DFT code for the band gap and the permittivities, and pydefect 0.10.1 for the correction", "known_error": "Seven anion vacancies' levels were 0.2 eV from measured ones on average."}, "notes": ["Charges from +1 to −1 were calculated, in a supercell of 64 atoms whose images lie 11.7 Å apart. There, at one mean-value k-point, away from Γ, VASP relaxed five defect structures with PBEsol, and then, with r²SCAN, the best at each charge that the defect held. A relaxation stops, often at its first step in the second functional, once it is predicted to gain under 4 meV more in the first or 8 meV in the second, and that gain is counted. One that runs out of steps may have up to 50 meV left. The size correction (after Kumagai and Oba) uses a static permittivity of 12.8 to 17.4 by axis.", "A shallow level's depth isn't the hybrid's own, since the model takes its mass and permittivity from the study in r²SCAN. In our tests on seven alkali halides, DD-RSH-CAM's gap was within 0.45 eV of the measured one in five, and 0.8 and 1.3 eV too wide in the two fluorides. So this gap may be too wide, and levels may lie nearer one edge or both than is given."], "caution": "Some of these results are doubtful; see the notes after them.", "values": {"host_band_gap_eV": 1.74, "stable_charges": [1, 0], "transition_levels": [{"charges": "+1/0", "above_valence_band_eV": 1.73, "below_conduction_band_eV": 0.01, "kind": "shallow donor"}]}, "structure": {"origin_choice": 2, "cell": {"a": 4.141, "c": 9.497}, "sites": [["Ba", "2c", 0.25, 0.25, 0.3312], ["Zn", "2a", 0.75, 0.25, 0], ["P", "2c", 0.25, 0.25, 0.8531], ["F", "2b", 0.75, 0.25, 0.5]], "relaxed_in": "r²SCAN", "starting_structure": "a measured one from the Crystallography Open Database"}, "ground_state": {"method": "r²SCAN", "program": "our DFT code", "energy_above_hull_meV_per_atom": 0, "magnetic_order": "none"}, "notes_on_the_results": {"notes": ["VASP then ran DD-RSH-CAM on two of the defect's structures and on the perfect cell, with the atoms held. Those are the states that were stable in r²SCAN or might become so, and the hybrid hasn't tested any other charge. The valence-band top is the perfect cell's highest level, moved by r²SCAN's step from its k-point to the true top, and the gap of 1.7 eV is DD-RSH-CAM's by our DFT code. DD-RSH-CAM's share of exact exchange falls from 100% at short range to 16% at long range, which is the inverse of the crystal's electronic permittivity, and is half way between at 0.4 Å.", "As the Fermi level rises through the gap, the defect's charge goes from +1 to 0. (+1/0) is shallow: no deeper state of its electron was found, and a hydrogen-like model with a calculated band mass of 0.26 free-electron masses binds it by roughly 0.014 eV. No negative state was found to be stable in the gap.", "Counting from the valence-band top, the study from r²SCAN's energies, in HSE06's gap of 1.2 eV, has (+1/0) shallow, about 0.014 eV from the conduction-band bottom by a hydrogen-like model.", "At a charge of +1, its 4 nearest Ba (at first 2.62 Å away) move about 0.15 Å outwards, and its 4 nearest F (at first 2.93 Å away) move about 0.2 Å inwards.", "In DD-RSH-CAM some of the charge is in a band at a charge of 0, so that state is left out.", "These further numbers aren't settled. A state at a charge of 0 isn't counted, since some of the charge is in a band. If it is counted, then by DD-RSH-CAM's own states, at +1 and 0, (+1/0) lies 0.11 eV inside the conduction band. The energy of so spread an electron depends on the cell. At its one k-point, the perfect crystal's lowest empty level lies 0.46 eV above the conduction-band bottom, and the electron gains up to 0.26 eV by exchange with itself.", "The remaining notes are on the crystal's structure and ground state.", "At its size, the gap in r²SCAN is typically 20 to 40% too narrow, by our tests, and can be under half the real one."]}, "run_times": {"this_property": ["Our DFT code, r²SCAN DFPT permittivity and Born charges with their ground state (8 atoms, 256 k-points, further k-points of its own for the field's response): 37 s on 16 vCPUs (AMD EPYC).", "Our DFT code, RPA@r²SCAN dielectric matrix at one q-point with its ground state (8 atoms, 4 k-points, 679 empty bands, 150 eV screening cutoff): 15 s on 16 vCPUs (Intel Xeon).", "Our DFT code, DD-RSH-CAM single point (8 atoms, 147 k-points): 35 s on 16 vCPUs (Intel Xeon).", "Our DFT code, r²SCAN single point (8 atoms, 64 k-points): 8 s on 4 vCPUs (AMD EPYC).", "Our DFT code, HSE06 single point (8 atoms, 147 k-points): 25 s on 16 vCPUs (Intel Xeon).", "Our DFT code, r²SCAN single point with band energies (8 atoms, 147 k-points, bands at 4 k-points): 6 s on 4 vCPUs (Intel Xeon).", "Our DFT code, r²SCAN DFPT Γ-point phonons, permittivity and Born charges with their ground state (8 atoms, 256 k-points, further k-points of its own for the field's response): 48 s on 16 vCPUs (AMD EPYC).", "pydefect, finite-size charge corrections, 5 runs: 2 to 3 s each on 4 vCPUs, summing to 12 s.", "Its runs, timed or not, include those on the perfect crystal, and the semilocal search for the defect's structures."]}}